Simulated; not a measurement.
{"formula": "Ba2ThCd2Sb4", "space_group": "C2/m", "property": "orbital make-up of the electronic states", "method": {"name": "r²SCAN+rVV10, with Löwdin's projections of the states", "program": "our DFT code", "known_error": "In our tests on 61 crystals, our DFT code and VASP agreed within 0.05 eV on a centre and 1 point on a share nine times in ten, but another choice of orbitals often changes a share by 10 to 60% of itself, and typically moves a centre by 0.1 eV, or by 0.3 for an early metal's d and 0.7 for a metal's p."}, "notes": ["Our DFT code projects the states on free atoms' orbitals, made orthogonal by Löwdin's method, and our own script averages over energy, so counts and shares are approximate.", "A shell's centre is the mean energy of the middle 80% of its filled states, over all its element's atoms, and its marks are the means around their 10% and 90% points. Its count includes its share of the bonds, so a formally empty shell has one too.", "In our tests against measurement (in arXiv:1505.05245 and arXiv:2007.11150), r²SCAN put the d states of Zn and Cd 1.6 to 3.2 eV too high.", "Energies are from the valence-band top, and states are counted down to −12 eV, or −17 for Ba 5p, Th 6d, Cd 4d, Sb 5s and Sb 5p. A shell may have gaps between its marks, so its centre is a mean and needn't be a level. Weight in a distant band can pull a mark far out, and the centre too.", "The shares of the highest filled and the lowest empty state are means over any states that are degenerate with them. Those within 0.3 eV can differ, since a flatter band nearby can outweigh that state.", "In reality the 5f states of Th are much changed by spin–orbit coupling and by correlation, which are left out, so their figures are only a rough guide.", "The rest of the states lies in shells that aren't named, such as most elements' outer s, or in no orbital, as between the atoms. Most metals' empty p shells aren't projected on, so their neighbours' counts and shares take in part of that weight.", "The empty d shell of Ba is projected on for the shares, and not for the counts.", "The d shells of Ba and Th are wide enough to take in part of the neighbours' states, so their weight in the filled states can be too high.", "The f shell of Th is empty in the free atom, so its count is mixed in from other states, and its weight in the filled states depends much on the projection.", "r²SCAN puts the empty f levels of Th too low, so their share of the lowest empty states can be too high.", "These states are calculated without spin–orbit coupling, which would split Ba 5p, Sb 5p, Th 5f and Th 6d."], "caution": "The crystal's structure or ground state is in some doubt; see the notes after the results.", "structure": {"cell": {"a": 16.736, "b": 4.588, "c": 8.314, "beta": 110.35}, "sites": [["Ba", "4i", 0.1301, 0, 0.5754], ["Th", "2a", 0, 0, 0], ["Cd", "4i", 0.3235, 0, 0.0091], ["Sb", "4i", 0.2044, 0, 0.212], ["Sb", "4i", 0.4903, 0, 0.2574]], "relaxed_in": "r²SCAN+rVV10", "starting_structure": "a calculated one from the Alexandria database"}, "values": {"filled_shells": {"Ba 5p": {"electrons_per_atom": 6.0, "centre_eV": -13.98, "lower_mark_eV": -14.2, "upper_mark_eV": -13.8}, "Th 6d": {"electrons_per_atom": 2.6, "centre_eV": null, "lower_mark_eV": null, "upper_mark_eV": -1.1}, "Th 5f": {"electrons_per_atom": 0.6, "centre_eV": -1.19, "lower_mark_eV": -3.8, "upper_mark_eV": -0.3}, "Cd 4d": {"electrons_per_atom": 10.0, "centre_eV": -9.23, "lower_mark_eV": -9.8, "upper_mark_eV": -8.6}, "Sb 5s": {"electrons_per_atom": 1.7, "centre_eV": -8.98, "lower_mark_eV": -10.1, "upper_mark_eV": -6.5}, "Sb 5p": {"electrons_per_atom": 4.4, "centre_eV": -2.08, "lower_mark_eV": -4.1, "upper_mark_eV": -0.8}}, "shares_within_0.3_eV_of_the_valence_band_top_percent": {"Sb 5p": 69, "Th 5f": 15, "Ba 5d": 9, "Th 6d": 3, "Cd 4d": 1, "Sb 5s": 1, "the rest": 3}, "shares_within_0.3_eV_of_the_conduction_band_bottom_percent": {"Th 6d": 43, "Ba 5d": 30, "Sb 5p": 12, "Th 5f": 5, "Sb 5s": 1, "the rest": 9}, "shares_of_the_highest_filled_state_percent": {"Sb 5p": 69, "Th 5f": 19, "Ba 5d": 9, "Cd 4d": 1, "the rest": 2}, "shares_of_the_lowest_empty_state_percent": {"Th 6d": 59, "Ba 5d": 32, "Sb 5p": 4, "the rest": 6}}, "ground_state": {"method": "r²SCAN+rVV10", "program": "our DFT code", "energy_above_hull_meV_per_atom": 0, "magnetic_order": "none"}, "notes_on_the_results": {"notes": ["Part of Th 6d lies far down, among the s bands, which pull its lower mark down to −8.3 eV, and can pull its centre too, which comes out at −2.86 eV, so neither is given as a value.", "The highest energy at which Ba 5p holds most of the states is −13.81 eV, and the next band begins 3.50 eV above that.", "The remaining notes are on the crystal's structure and ground state.", "In r²SCAN+rVV10, a gap as narrow as this crystal's is often half the real one, or less."]}, "run_times": {"this_property": ["Our DFT code, r²SCAN+rVV10 single point with density of states, 2 runs (9 atoms, 196 k-points, 1,183-point k-mesh for the density of states): 69 to 75 s each on 16 vCPUs (Intel Xeon).", "Of these, the runs added for the analysis of the shells (methods run: r²SCAN+rVV10) used 18 vCPU-minutes.", "Of these, the runs added for the analysis of the band edges (methods run: r²SCAN+rVV10) used 20 vCPU-minutes.", "A calculation may also rest on runs that weren't added for it."]}}